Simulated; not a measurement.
{"formula": "Co2Si3", "space_group": "P-3m1", "property": "optical response and colour of a metal", "method": {"name": "r²SCAN", "program": "dft", "known_error": "In our tests on 21 metals, its reflectance near 633 nm missed the measured one by 4 percentage points in the median, but by 19 to 28 in copper, TiN and AuAl₂, and in an earlier test by 38 in VN."}, "notes": ["The spectrum is that of independent particles, without local fields or spin–orbit coupling. The free electrons' damping isn't calculated, but taken as 0.1 eV. The transitions between bands are smeared by 0.1 eV, and their lifetimes, which would smooth peaks and dips, are left out.", "A reflectance is a flat surface's at normal incidence, and the colour is that of its mirror reflection in daylight. They and ε are means over polarisations. The film is free-standing and has that mean ε, and the sunlight is AM1.5G. The sphere is far smaller than the wavelength, and a value for a range is a mean over photon energy.", "The lowest plasmon is taken as the first energy at which ε₁ rises through zero with an ε₂ under 2, or under 5 if that zero is sharp. The strongest peak of energy loss can lie far higher. Over 8 eV ε₁ often grazes zero, so the plasmon can be many eV wide, and another zero could have counted. Its energy hasn't been tested against measurement.", "The remaining notes are on the crystal's structure and ground state.", "r²SCAN puts the magnetic metals Cr, Fe and Co too low in energy beside many of their compounds, so one that has been made can seem unstable, most of all where that element is among its competing phases."], "structure": {"cell": {"a": 3.804, "c": 4.613}, "sites": [["Co", "2d", "1/3", "2/3", 0.1572], ["Si", "1a", 0, 0, 0], ["Si", "2d", "1/3", "2/3", 0.6455]], "relaxed_in": "r²SCAN", "starting_structure": "a calculated one from the Open Quantum Materials Database"}, "values": {"unscreened_plasma_energy_of_free_electrons_eV": 3.24, "least_unscreened_plasma_energy_over_polarisations_eV": 3.1, "polarisation_of_plasmon_and_onset": "none, as they are those of the mean ε", "lowest_plasmon_eV": 22.04, "interband_onset_eV": null, "reflectance_percent": {"450 nm": 43, "550 nm": 45, "633 nm": 44, "650 nm": 45}, "permittivity_at_633_nm": {"ε1": 10, "ε2": 16}, "interband_ε2": {"0.5 eV": 20, "0.75 eV": 18, "1 eV": 18, "1.25 eV": 17, "1.5 eV": 17, "2 eV": 16, "3 eV": 13, "5 eV": 9.6}, "colour_CIELAB": {"L*": 73, "a*": -1, "b*": 2, "C*": 2}, "sunlight_absorbed_by_an_opaque_piece_percent": 54, "daylight_through_a_10_nm_film_percent": 27, "width_of_hyperbolic_range_eV": 0.0, "absorption_of_a_small_sphere_in_water_um2_per_um3": {"400 to 700 nm": 11, "700 to 1350 nm": 5.0}, "mean_interband_ε2_from_800_to_2500_nm": 18}, "ground_state": {"method": "r²SCAN", "program": "dft", "energy_above_hull_meV_per_atom": 60, "magnetic_order": "none"}, "notes_on_the_results": {"notes": ["The free electrons' plasma energy is 3.24 eV (3.3 across c and 3.1 along c). The mean ε₁ first rises through zero at 0.64 eV, but with an ε₂ of 24 that is too damped to count as a plasmon. The lowest zero that is sharp, or has little loss, is the plasmon at 22.04 eV.", "Up to 8 eV, the mean ε₂ of the transitions between bands has a local peak of 21 at 6.5 eV. It is already over 1 at 0.3 eV, the lowest energy that is looked at, so no onset is given. A clear window, in which it stays under 1 just above the plasmon, is looked for only where the plasmon lies under 5 eV.", "At 633 nm, depending on the polarisation, it reflects 46% across c and 42% along c, a contrast of 3 points by the unrounded values.", "Between 0.5 and 5 eV, a small sphere of it in water absorbs with its most prominent peak at 4.58 eV, where its cross-section for each volume is 28 μm² per μm³ and ε is 5.2 + 9.9i for the polarisation that absorbs most. The sphere's plasmon needs ε₁ near −3.5 and a small ε₂.", "From 6.49 eV to 6.59 eV, ε₁ is negative for one polarisation and positive for another, and that is the widest of several such stretches. But to count as hyperbolic it has to be larger in size than ε₂ in both, and no such range is 0.05 eV wide. Within that stretch it comes nearest at 6.53 eV, where ε is 1.9 + 19i across c and −2.4 + 26i along c."]}, "run_times": {"this_property": ["r²SCAN single point with independent-particle optics (5 atoms, 1,152 k-points, 30 empty bands): 5.4 min on 4 vCPUs (AMD EPYC)."]}}